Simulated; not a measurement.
{"formula": "Ag3Cu3P2S8", "space_group": "P1", "property": "point defect", "of": {"defect": "Mn on Cu's site", "site": ["Cu", "1a", 0.4877, 0.8577, 0.7512]}, "method": {"name": "HSE06 supercell at one k-point, with the atoms held where r²SCAN left them after a search in PBEsol, and corrected for its size", "program": "VASP 6.6.1, with our DFT code for the band gap and the permittivities, and pydefect 0.10.1 for the correction", "known_error": "Twelve levels of V to Ni in five semiconductors, none an oxide or halide, lay 0.2 eV too near the valence band on average and up to 0.75."}, "notes": ["VASP then ran HSE06 on five of the defect's structures and on the perfect cell, with the atoms held. Those are the states that were stable in r²SCAN or might become so, with any other spin that lay lowest in PBEsol but that neither of the two could hold, and the hybrid hasn't tested any other charge. The valence-band top is the perfect cell's highest level, moved by r²SCAN's step from its k-point to the true top, and the gap of 2.3 eV is HSE06's by our DFT code.", "Only the nearest neighbours are listed, so longer bonds may be left out.", "The remaining notes are on the crystal's structure and ground state.", "r²SCAN puts Cu's and Ag's filled d levels too high, so such a compound's gap is typically 0.6 to 1.1 eV too narrow, and can close."], "caution": "Some of these results are doubtful; see the notes after them.", "values": {"host_band_gap_eV": 2.33, "stable_charges": [1, 0, -2], "transition_levels": [{"charges": "+1/0", "above_valence_band_eV": 1.86, "below_conduction_band_eV": 0.48}, {"charges": "0/-2", "above_valence_band_eV": 2.25, "below_conduction_band_eV": 0.09}]}, "structure": {"cell": {"a": 6.261, "b": 6.365, "c": 7.705, "alpha": 89.59, "beta": 89.63, "gamma": 89.48}, "sites": [["Ag", "1a", 0, 0, 0], ["Ag", "1a", 0.0079, 0.474, 0.7398], ["Ag", "1a", 0.4834, 0.2983, 0.4914], ["Cu", "1a", 0.0023, 0.4863, 0.2464], ["Cu", "1a", 0.4877, 0.8577, 0.7512], ["Cu", "1a", 0.494, 0.8416, 0.2468], ["P", "1a", 0.4944, 0.3482, 0.0019], ["P", "1a", 0.9805, 0.974, 0.4919], ["S", "1a", 0.313, 0.9351, 0.4967], ["S", "1a", 0.3624, 0.5026, 0.2161], ["S", "1a", 0.4001, 0.0326, 1.0012], ["S", "1a", 0.4005, 0.5022, 0.7772], ["S", "1a", 0.821, 0.363, 0.0141], ["S", "1a", 0.8521, 0.8471, 0.7159], ["S", "1a", 0.859, 0.8161, 0.278], ["S", "1a", 0.8894, 0.2846, 0.4752]], "relaxed_in": "r²SCAN", "starting_structure": "a calculated one from the Materials Project"}, "ground_state": {"method": "r²SCAN", "program": "our DFT code", "energy_above_hull_meV_per_atom": 6, "magnetic_order": "none"}, "notes_on_the_results": {"notes": ["Charges from +4 to −4 were calculated, in a supercell of 64 atoms whose images lie 11.8 Å apart. There, at one mean-value k-point, away from Γ, VASP relaxed 58 defect structures with PBEsol, and then, with r²SCAN, the best at each charge that the defect held. A relaxation stops, often at its first step in the second functional, once it is predicted to gain under 4 meV more in the first or 8 meV in the second, and that gain is counted. One that runs out of steps may have up to 50 meV left. The size correction (after Kumagai and Oba) uses a static permittivity of 9.3 to 9.9 by axis. Of three sites it is on the one that is lowest at a charge of +4, by 0.03 and 0.06 eV in PBEsol. Its other charges were started only there, and on another site its levels may differ.", "As the Fermi level rises through the gap, the defect's charge goes from +1 to 0, then −2. (+1/0) lies 1.86 eV above the valence-band top and 0.48 eV below the conduction-band bottom. (0/−2) lies 2.25 eV above the valence-band top and 0.09 eV below the conduction-band bottom. It takes more than one electron at once (negative U), and there the charge −1 lies 0.27 eV higher.", "Counting from the valence-band top, the study from r²SCAN's energies, in the same gap, has (+1/0) at 1.62 eV; (0/−2) at 2.17 eV.", "At a charge of +1, with five unpaired electrons and 97% of the atoms' spin on one Mn, it has 4 S at 2.41 to 2.44 Å, where Cu had 4 S at 2.29 to 2.34 Å. At a charge of 0, with four unpaired electrons and 90% of the atoms' spin on one Mn, it has 4 S at 2.25 to 2.44 Å, where Cu had 4 S at 2.29 to 2.34 Å. At a charge of −2, with four unpaired electrons and 88% of the atoms' spin on one Mn, it has 4 S at 2.28 to 2.43 Å, where Cu had 4 S at 2.29 to 2.34 Å, and lies 0.3 Å off the site, and one S atom has moved 1.3 Å off its site.", "In HSE06 some of the charge is in a band at a charge of +2, so that state is left out.", "Where Mn has a partly filled d or f shell, its levels are less sure, since its structures and spins come from semilocal functionals, and a hybrid too can misplace such a shell. That near the conduction-band bottom, and at so high a charge, (0/−2) may not lie in the gap at all, given the error of the correction for the cell's size.", "In the study in r²SCAN, the last two electrons at a charge of −2 leave the spin as it was, and this Mn's bonds about as long. So they may be a pair that the perfect crystal would trap too, which wasn't calculated, and that charge may not be the defect's own."]}, "run_times": {"this_property": ["Our DFT code, r²SCAN single point (16 atoms, 36 k-points): 21 s on 4 vCPUs (AMD EPYC).", "Our DFT code, HSE06 single point with band energies (16 atoms, 54 k-points, bands at 4 k-points): 3.0 min on 32 vCPUs (AMD EPYC).", "Our DFT code, r²SCAN single point with band energies (16 atoms, 64 k-points, bands at 4 k-points): 13 s on 16 vCPUs (AMD EPYC).", "Our DFT code, r²SCAN DFPT Γ-point phonons, permittivity and Born charges with their ground state (16 atoms, 54 k-points, further k-points of its own for the field's response): 3.4 min on 16 vCPUs (AMD EPYC).", "pydefect, finite-size charge corrections, 67 runs: 2 to 4 s each on 4 vCPUs, summing to 2.5 min.", "Its runs, timed or not, include those on the perfect crystal, and the semilocal search for the defect's structures."]}}